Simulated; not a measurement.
{"material": "amorphous Si₈₇N₁₃ at 2.263 g/cm³", "family": "covalent amorphous films", "design": {"base": "Si", "second": "N", "second_percent": 13, "third": null, "third_percent": 0, "fourth": null, "fourth_percent": 0, "packing": 93}, "nominal_atomic_percent": {"N": 13.0, "Si": 87.0}, "method": "One cell of this glass, which learned potentials quenched from the melt and DFT then relaxed. One cell's values scatter about the glass's. Springs hindered gas molecules from forming while it was hot, and where there is Si they also hinder any O from bonding to C or H. The density is an input. So fast a quench leaves far more dangling bonds than a real film has, and the composition may really crystallise or unmix. VASP then calculated the cells in r²SCAN+rVV10 at one k-point, without spin. A cell counts as relaxed if no force is over 0.15 eV/Å. A learned potential proposes how the ions follow a strain or a field, and directions in which it slides are pinned. That can leave one cell's modulus a fifth too high. The moduli are Voigt's averages, an upper bound. Neighbours are counted within 0.4 Å of the sum of their covalent radii but not across four-membered rings, and their means are over the atoms other than hydrogen. The mean bond length averages each kind of bond's median, and leaves out bonds to hydrogen. The formation energy is from the elements' crystals and molecules, whose runs had their own cutoff and k-meshes, with no correction. The electrons' responses are plain r²SCAN's. The spectrum is of independent electrons on a finer mesh, with the empty bands raised by HSE06's shift. The index is at 633 nm, from ε∞ in a finite field, with that spectrum's dispersion. A defect's absorption can pull a cell's index below √ε∞.", "check_against_measurements": {"summary": "Against measurements on deposited films, at their measured densities, this method's mean error, and its root-mean-square error in a change, were: Young's modulus 15% high and 31% (9 cases, and 4 with no value); index 31% high and 76% (10 cases, and 7 with no value); dielectric constant κ 4% low and 23% (13 cases, and 1 with no value). Over amorphous materials of all sorts, they were 1% high and 2% for 50 bond lengths, and 1% high and 13% for 53 coordination numbers. The index did no better than predicting no change. No formation energy or thermal conductivity was compared.", "properties": {"Young's modulus": {"bar": "missed, with an error in a change of 31%, against a bar of 22% and 143% for predicting no change", "least_change_taken_as_resolved": "37%"}, "dielectric constant κ": {"bar": "missed, with an error in a change of 23%, against a bar of 15% and 40% for predicting no change", "least_change_taken_as_resolved": "27%"}, "mean bond length": {"bar": "missed, with an error in a change of 2.7% among films, against a bar of 2% and 22% for predicting no change", "least_change_taken_as_resolved": "4%"}, "mean coordination number": {"bar": "missed, with an error in a change of 13% (15% among films), against a bar of 10% and 69% for predicting no change", "least_change_taken_as_resolved": "17%"}}, "failed": {"refractive index": "an error in a change of 76%, against a bar of 3.5% and 18% for predicting no change"}}, "doubts": ["Its gap in r²SCAN is under 0.25 eV on the spectrum's finer mesh, and defect levels often inflate such a cell's ε∞, which here is 14.0."], "atoms_in_the_cell": {"N": 14, "Si": 90}, "density_g_per_cm3": 2.263, "youngs_modulus_gpa": 117.859, "mean_coordination": 3.846, "mean_bond_length_angstrom": 2.256, "formation_energy_ev_per_atom": 0.03, "pressure_gpa": -3.152, "static_dielectric_constant": 16.258, "refractive_index": 3.919, "bulk_modulus_gpa": 72.16, "shear_modulus_gpa": 47.997, "electronic_dielectric_constant": 13.951, "hse06_gap_between_levels_at_gamma_ev": 0.682, "failures": [], "structure_from_the_learned_potential": {"cubic_cell_side_angstrom": 12.596, "positions_angstrom": {"N": [[6.076, 1.675, 5.518], [12.193, 11.214, 4.829], [9.88, 11.977, 3.382], [7.924, 1.688, 3.177], [2.794, 4.497, 0.597], [6.123, 12.17, 3.658], [8.168, 1.605, 7.644], [8.239, 0.082, 5.442], [1.548, 5.251, 10.58], [0.897, 2.782, 11.971], [10.676, 12.539, 6.937], [9.71, 10.267, 5.614], [11.934, 10.311, 1.993], [3.39, 3.265, 10.652]], "Si": [[11.216, 0.847, 10.141], [9.349, 0.996, 6.455], [10.802, 4.623, 8.927], [4.026, 8.045, 10.678], [0.799, 1.346, 10.716], [11.556, 11.481, 3.231], [0.432, 6.53, 11.062], [1.947, 8.112, 11.932], [1.62, 4.115, 7.272], [5.019, 12.505, 2.402], [5.522, 4.739, 6.269], [7.031, 0.749, 11.877], [11.992, 3.179, 7.423], [11.146, 10.971, 6.249], [5.459, 8.836, 2.841], [11.436, 6.978, 9.322], [4.334, 4.47, 9.771], [5.919, 9.792, 6.464], [6.505, 1.245, 7.178], [10.399, 2.976, 10.663], [11.282, 7.651, 4.091], [12.256, 11.19, 0.475], [1.473, 1.242, 0.267], [8.789, 11.245, 4.583], [6.396, 6.194, 0.46], [3.387, 0.331, 8.166], [3.081, 1.583, 10.165], [5.385, 3.296, 8.101], [8.229, 4.965, 12.206], [5.641, 11.794, 8.061], [1.294, 11.886, 7.666], [2.75, 8.087, 8.712], [3.155, 2.515, 3.414], [5.168, 9.877, 11.584], [0.533, 7.687, 5.602], [5.801, 6.853, 4.009], [2.071, 0.312, 3.417], [8.572, 5.054, 8.37], [6.514, 10.501, 4.208], [2.176, 4.022, 11.625], [3.13, 11.222, 2.072], [7.961, 3.464, 2.824], [3.885, 8.552, 6.666], [8.1, 2.766, 11.126], [9.904, 5.895, 1.088], [6.618, 11.393, 10.321], [4.721, 2.767, 5.207], [7.429, 7.892, 5.711], [1.211, 10.26, 11.411], [4.105, 6.46, 5.634], [8.398, 9.779, 0.458], [11.937, 8.563, 1.956], [10.489, 2.96, 5.592], [2.372, 5.588, 9.031], [7.903, 6.299, 10.263], [4.092, 3.658, 1.539], [11.886, 8.681, 7.487], [9.746, 8.526, 5.729], [9.249, 0.765, 2.419], [6.368, 8.646, 0.684], [11.916, 0.724, 7.931], [11.801, 3.329, 12.475], [1.302, 11.445, 5.277], [0.114, 0.591, 2.025], [5.523, 6.211, 10.877], [3.605, 0.678, 12.189], [3.363, 2.416, 7.074], [11.064, 2.247, 1.882], [1.012, 9.815, 8.943], [10.384, 11.768, 11.631], [5.954, 4.95, 2.451], [1.852, 5.645, 5.482], [8.614, 12.177, 0.534], [1.668, 7.775, 1.635], [3.117, 9.092, 2.975], [1.594, 5.393, 1.62], [5.322, 1.609, 0.791], [10.13, 8.132, 0.396], [7.732, 2.924, 8.768], [7.655, 5.679, 6.341], [3.249, 11.035, 12.315], [8.904, 4.515, 4.747], [2.248, 9.273, 5.142], [9.627, 7.954, 10.589], [11.735, 3.575, 3.671], [1.432, 4.204, 3.662], [7.068, 0.844, 4.408], [12.117, 5.524, 0.391], [10.463, 5.576, 3.38], [8.786, 10.203, 10.749]]}}, "structure_relaxed_by_dft": {"cubic_cell_side_angstrom": 12.596, "positions_angstrom": {"N": [[6.104, 1.718, 5.531], [12.22, 11.268, 4.805], [9.889, 12.026, 3.398], [7.948, 1.694, 3.174], [2.796, 4.475, 0.616], [6.123, 12.202, 3.689], [8.189, 1.62, 7.648], [8.242, 0.099, 5.457], [1.575, 5.279, 10.585], [0.881, 2.812, 11.949], [10.695, 12.567, 6.909], [9.749, 10.275, 5.579], [11.907, 10.309, 1.969], [3.378, 3.276, 10.644]], "Si": [[11.191, 0.836, 10.138], [9.373, 1.022, 6.443], [10.785, 4.596, 8.932], [4.015, 8.039, 10.69], [0.778, 1.403, 10.647], [11.578, 11.524, 3.214], [0.433, 6.541, 11.065], [1.94, 8.125, 11.935], [1.642, 4.131, 7.289], [4.853, 0.057, 2.61], [5.505, 4.763, 6.303], [7.003, 0.714, 11.901], [12.014, 3.184, 7.428], [11.192, 10.986, 6.235], [5.451, 8.867, 2.849], [11.435, 6.959, 9.327], [4.344, 4.476, 9.781], [5.89, 9.802, 6.439], [6.557, 1.192, 7.148], [10.371, 2.964, 10.675], [11.305, 7.628, 4.068], [12.176, 11.174, 0.417], [1.483, 1.252, 0.201], [8.805, 11.264, 4.579], [6.389, 6.167, 0.514], [3.374, 0.324, 8.179], [3.07, 1.587, 10.185], [5.427, 3.316, 8.133], [8.228, 4.936, 12.248], [5.623, 11.783, 8.053], [1.291, 11.852, 7.646], [2.733, 8.086, 8.728], [3.179, 2.479, 3.425], [5.157, 9.874, 11.589], [0.525, 7.69, 5.611], [5.831, 6.907, 4.033], [2.179, 0.279, 3.387], [8.541, 5.045, 8.388], [6.512, 10.549, 4.203], [2.172, 4.037, 11.633], [3.186, 11.178, 2.012], [7.987, 3.469, 2.784], [3.86, 8.559, 6.687], [8.078, 2.743, 11.184], [9.909, 5.873, 1.095], [6.593, 11.364, 10.311], [4.729, 2.795, 5.212], [7.451, 7.871, 5.73], [1.176, 10.259, 11.411], [4.104, 6.483, 5.63], [8.398, 9.783, 0.435], [11.935, 8.562, 1.96], [10.5, 2.978, 5.59], [2.385, 5.603, 9.027], [7.886, 6.267, 10.298], [4.107, 3.646, 1.561], [11.831, 8.663, 7.476], [9.778, 8.529, 5.712], [9.261, 0.783, 2.396], [6.359, 8.652, 0.688], [11.931, 0.724, 7.929], [11.779, 3.346, 12.472], [1.333, 11.448, 5.253], [0.096, 0.519, 1.867], [5.514, 6.195, 10.921], [3.631, 0.694, 12.205], [3.387, 2.428, 7.102], [11.083, 2.221, 1.83], [0.965, 9.783, 8.946], [10.341, 11.715, 11.572], [5.959, 4.934, 2.525], [1.858, 5.657, 5.477], [8.63, 12.174, 0.52], [1.668, 7.765, 1.631], [3.104, 9.078, 2.971], [1.594, 5.385, 1.642], [5.318, 1.602, 0.843], [10.12, 8.114, 0.395], [7.752, 2.908, 8.799], [7.653, 5.659, 6.348], [3.231, 11.043, 12.278], [8.894, 4.505, 4.74], [2.24, 9.266, 5.142], [9.615, 7.921, 10.597], [11.752, 3.532, 3.635], [1.44, 4.187, 3.681], [7.083, 0.874, 4.407], [12.133, 5.54, 0.393], [10.475, 5.529, 3.383], [8.747, 10.173, 10.695]]}}, "run_times": ["melt and quenches on learned NEPs in LAMMPS, and an anneal on PET-MAD-S 1.6, 6 runs (97 to 104 atoms): 3,022 to 3,766 s each on 4 vCPUs (AMD EPYC).", "r²SCAN+rVV10 relaxation in VASP, 6 runs (97 to 104 atoms): 535 to 856 s each on 16 vCPUs (AMD EPYC, Intel Xeon).", "r²SCAN response to a field in VASP, 3 runs (97 to 104 atoms): 1,299 to 3,756 s each on 16 vCPUs (AMD EPYC, Intel Xeon).", "r²SCAN+rVV10 force constants in VASP, 3 runs (97 to 104 atoms): 657 to 1,116 s each on 16 vCPUs (AMD EPYC).", "r²SCAN+rVV10 elastic constants in VASP, 6 runs (97 to 104 atoms): 1,147 to 2,287 s each on 16 vCPUs (AMD EPYC).", "HSE06 levels in VASP, 4 runs (97 to 104 atoms): 131 to 155 s each on 16 vCPUs (AMD EPYC, Intel Xeon).", "r²SCAN optical spectrum in VASP, 4 runs (97 to 104 atoms): 477 to 1,233 s each on 16 vCPUs (AMD EPYC, Intel Xeon).", "r²SCAN response to a field in VASP, with no result: 103 s on 16 vCPUs (AMD EPYC)."]}